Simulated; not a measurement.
{"formula": "Li4GeO4", "space_group": "Cmcm", "property": "relaxed structure and formation energy", "method": {"name": "r²SCAN", "program": "dft", "known_error": "On oxides and halides in our tests, it missed measured formation enthalpies by 0.07 eV per atom and volumes by 1% on average. Its competing phases and elements may have used one too. Put on one zero, their energies agreed within 0.13 meV per atom in nine of ten, but about one magnetic run in fifty ended in another state."}, "notes": ["A learned potential took the relaxation's first steps, and DFT finished it. No distortion of lower symmetry was looked for, except any that an order of spins or orbitals brings, so the crystal may be unstable against one.", "The hull is built from a list of measured and predicted phases of these elements, in the same method. Most of those were relaxed by a learned potential and then loosely by DFT, which in a few left the potential's cell as it was.", "A label such as Li1 counts that element's sites, in the structure's order.", "The formation energy is relative to bcc Li, diamond Ge and O₂ molecules.", "The gap in r²SCAN is typically 20 to 30% too narrow, by our tests."], "caution": "Some of these results are doubtful; see the notes after them.", "structure": {"cell": {"a": 7.754, "b": 7.307, "c": 6.038}, "sites": [["Li", "8e", 0.1612, 0, 0], ["Li", "8g", 0.1474, 0.2721, 0.25], ["Ge", "4c", 0, 0.6601, 0.25], ["O", "8f", 0, 0.2042, 0.5067], ["O", "8g", 0.1951, 0.5366, 0.25]], "relaxed_in": "r²SCAN", "before_relaxation": {"source": "a measured one from the Crystallography Open Database", "space_group": "Cmcm", "cell": {"a": 7.76, "b": 7.36, "c": 6.05}, "sites": [["Li", "8e", 0.158, 0, 0], ["Li", "8g", 0.151, 0.277, 0.25], ["Ge", "4c", 0, 0.661, 0.25], ["O", "8f", 0, 0.2035, 0.5072], ["O", "8g", 0.1942, 0.5368, 0.25]]}}, "values": {"formation_energy_eV_per_atom": -2.148, "energy_above_hull_meV_per_atom": 0, "cohesive_energy_eV_per_atom": 4.54, "band_gap_eV": 5.04, "gap_is_direct": true, "least_direct_gap_eV": 5.04, "density_g_per_cm3": 3.19, "volume_Å3_per_atom": 9.5, "magnetic_order": "none", "dimensions_of_bonding": 3, "is_polar": false, "nearest_neighbours_Å": {"Ge–O": 1.76, "Li–O": 1.9}, "neighbours": {"Li1": "4 O (2 at 1.90 and 2 at 1.95 Å) [LiO₄ tetrahedron, angles 100 to 118°]", "Li2": "4 O (1 at 1.97, 2 at 1.99 and 1 at 2.11 Å) [LiO₄, with angles of 97, 102, 111 and 134°]", "Ge": "4 O (2 at 1.76 and 2 at 1.77 Å) [GeO₄ tetrahedron, angles 107 to 118°]", "O1": "1 Ge at 1.77 Å and 4 Li (2 at 1.95 and 2 at 1.99 Å)", "O2": "1 Ge at 1.76 Å and 4 Li (2 at 1.90, 1 at 1.97 and 1 at 2.11 Å)"}, "shortest_distances_of_other_pairs_Å": {"Li–Li": 2.29, "Li–Ge": 2.85, "Ge–Ge": 3.82}, "lowest_mixture_of_other_formulas": [{"formula": "Li6Ge2O7", "space_group": "P2_1/c", "share_of_atoms": 0.667, "formation_energy_eV_per_atom": -2.136, "structure_is_from": "the Materials Project"}, {"formula": "Li8GeO6", "space_group": "P6_3cm", "share_of_atoms": 0.333, "formation_energy_eV_per_atom": -2.077, "structure_is_from": "the Materials Project"}], "energy_above_that_mixture_meV_per_atom": -32}, "measured": ["Measured at an unlisted temperature: a = 7.760 Å, b = 7.360 Å and c = 6.050 Å (Völlenkle and Wittmann, Zeitschrift für Kristallographie, 1969; COD 9008154). The relaxed volume is 1.0% smaller. In the measured cell, the relaxed fractional coordinates put every atom within 0.05 Å of its measured place.", "Measured: volume 9.60 Å³/atom (diffraction)."], "notes_on_the_results": {"notes": ["Through its 4 O, each Li shares edges with 3 Li, and corners with 6 Li (Li–O–Li 88 to 155°) and 4 Ge. Through its 4 O, Ge shares corners with 16 Li.", "Learned potentials relaxed some other structures of this formula and put them higher, and DFT didn't calculate them, so one may still be lower. The nearest is in space group P-1, and is estimated to lie about 25 meV per atom higher.", "The relaxed crystal is itself among the listed phases, one from the Materials Project, and the Materials Project or the COD lists a sample in its space group.", "No moments survive from a start with parallel spins.", "The band gap is direct, at Γ."]}, "run_times": {"relaxation_and_ground_state": ["r²SCAN single point, 2 runs (18 atoms): 12 s (60 k-points, spin-polarised) and 12 s (216 k-points) on 4 vCPUs (AMD EPYC).", "r²SCAN relaxation (18 atoms, 60 k-points, 5 steps): 14 s on 4 vCPUs (AMD EPYC).", "r²SCAN single point with band energies, 2 runs (18 atoms, 60 k-points): 7 s (bands at 4 k-points) and 14 s (bands at 63 k-points) on 4 vCPUs (AMD EPYC).", "Together these used 3.9 vCPU-minutes."]}}